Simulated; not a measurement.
{"formula": "YPtSb", "space_group": "F-43m", "property": "point defect", "of": {"defect": "interstitial H"}, "method": {"name": "DD-RSH-CAM supercell at one k-point, with the atoms held where r²SCAN left them after a search in PBEsol, and corrected for its size", "program": "VASP 6.6.1, with our DFT code for the band gap and the permittivities, our DFT code for the step to the valence-band top, and pydefect 0.10.1 for the correction", "known_error": "Hydrogen's levels were 0.13 eV from measured ones on average in eight semiconductors. Any check of this hybrid's levels against measurement, here or in the notes, used r²SCAN's step from the supercell's highest filled level to the valence-band top. None was repeated with the hybrid's own step, which is used here. That step is calculated in our DFT code, and is taken to be the same in VASP."}, "notes": ["Charges from +1 to −1 were calculated, in a supercell of 48 atoms whose images lie 11.4 Å apart. There, at one mean-value k-point, away from Γ, VASP relaxed eleven defect structures with PBEsol, and then, with r²SCAN, the best at each charge that the defect held. A relaxation stops, often at its first step in the second functional, once it is predicted to gain under 4 meV more in the first or 8 meV in the second, and that gain is counted. One that runs out of steps may have up to 50 meV left. The size correction (after Kumagai and Oba) uses a static permittivity of 19.3. Across a direct gap of only 0.46 eV that permittivity may be too large, and so the correction too small.", "Only its likeliest places were calculated, so a lower one may have been missed. Only the nearest neighbours are listed, so longer bonds may be left out.", "The remaining notes are on the crystal's structure and ground state.", "The ground state's two gaps alone don't show whether spin–orbit coupling has inverted the bands.", "With spin–orbit coupling a gap in r²SCAN is usually too narrow, unless the bands are inverted, so it needn't be nearer the real one than the gap without."], "caution": "Some of these results are doubtful; see the notes after them.", "structure": {"cell": {"a": 6.585}, "sites": [["Y", "4a", 0, 0, 0], ["Pt", "4c", 0.25, 0.25, 0.25], ["Sb", "4b", 0.5, 0.5, 0.5]], "relaxed_in": "r²SCAN", "starting_structure": "a measured one from the Crystallography Open Database"}, "values": {"host_band_gap_eV": 0.66, "stable_charges": [1, -1], "further_charges_may_be_stable": true, "transition_levels": [{"charges": "+1/-1", "above_valence_band_eV": 0.03, "below_conduction_band_eV": 0.63}]}, "ground_state": {"method": "r²SCAN", "program": "our DFT code", "energy_above_hull_meV_per_atom": 0, "magnetic_order": "none"}, "notes_on_the_results": {"notes": ["VASP then ran DD-RSH-CAM on two of the defect's structures and on the perfect cell, with the atoms held. Those are the states that were stable in r²SCAN or might become so, and the hybrid hasn't tested any other charge. The valence-band top is the perfect cell's highest level, moved by DD-RSH-CAM's own step from its k-point to the true top, and the gap of 0.7 eV is DD-RSH-CAM's by our DFT code. These values leave out spin–orbit coupling, which narrows the ground state's gap by 0.21 eV. The step from the perfect cell's highest filled level to the valence-band top is 0.62 eV, by two DD-RSH-CAM runs in our DFT code on r²SCAN's structures: the perfect supercell at its one k-point, and the crystal's own cell on a k-mesh. Having only one k-point shifts that level, usually downwards through the exact exchange, and counting the step from it cancels that error. DD-RSH-CAM's share of exact exchange falls from 100% at short range to 6% at long range, which is the inverse of the crystal's electronic permittivity, and is half way between at 0.4 Å. Where a band edge is made of d levels whose shell isn't full, DD-RSH-CAM's gap can be far too wide: by 1 to 3 eV in the monoxides from MnO to NiO (Liu et al., 2020, J. Phys.: Condens. Matter 32, 015502). In our tests it is 0.7 eV too wide in TiO₂, whose shell is empty, and in LiCoO₂, whose cobalt has no moment, it is 6.5 eV where HSE06 gives 4.2.", "As the Fermi level rises through the gap, the defect's charge goes from +1 to −1. (+1/−1) lies 0.03 eV above the valence-band top and 0.63 eV below the conduction-band bottom. It takes more than one electron at once, but there the charge 0 lies 0.02 eV higher by a hydrogen-like estimate, so near that a negative U isn't shown.", "Counting from the valence-band top, the study from r²SCAN's energies, in HSE06's gap of 0.8 eV, has (+1/−1) at 0.21 eV. That puts (+1/−1) 0.58 eV below HSE06's conduction-band bottom.", "At a charge of +1, it has 1 Pt at 1.65 Å. At a charge of −1, it has 4 Y at 2.65 to 2.70 Å and 4 Sb at 2.90 to 2.93 Å.", "The level (+1/−1) lies so near the valence-band top that the charge +1 may not be stable.", "The remaining notes are on the crystal's structure and ground state.", "Without spin–orbit coupling, a narrow gap in r²SCAN of a compound of Sb, Te, Hg or Tl can be too wide as well as too narrow."]}, "run_times": {"this_property": ["Our DFT code, r²SCAN DFPT permittivity and Born charges with their ground state (3 atoms, 8×8×8 k-mesh, further k-points of its own for the field's response): 21 s on 4 vCPUs (Intel Xeon).", "Our DFT code, RPA@r²SCAN dielectric matrix at one q-point with its ground state (3 atoms, 2×2×2 k-mesh, 641 empty bands, 150 eV screening cutoff): 8 s on 4 vCPUs (Intel Xeon).", "Our DFT code, DD-RSH-CAM single point (3 atoms, 6×6×6 k-mesh): 12 s on 16 vCPUs (AMD EPYC).", "Our DFT code, r²SCAN single point (3 atoms, 5×5×5 k-mesh): 6 s on 4 vCPUs (AMD EPYC).", "Our DFT code, HSE06 single point (3 atoms, 6×6×6 k-mesh): 9 s on 16 vCPUs (AMD EPYC).", "Our DFT code, r²SCAN single point with band energies (3 atoms, 7×7×7 k-mesh, bands at 4 k-points): 5 s on 4 vCPUs (AMD EPYC).", "Our DFT code, r²SCAN DFPT Γ-point phonons, permittivity and Born charges with their ground state (3 atoms, 8×8×8 k-mesh, further k-points of its own for the field's response): 38 s on 4 vCPUs (AMD EPYC).", "pydefect, finite-size charge corrections, 13 runs: 2 to 3 s each on 4 vCPUs, summing to 27 s.", "Our DFT code, DD-RSH-CAM single point of the perfect supercell for the step to the valence-band top (48 atoms, 1 k-point): 30 s on 16 vCPUs (Intel Xeon).", "Our DFT code, DD-RSH-CAM single point with band edges for the step to the valence-band top (3 atoms, 392 k-points): 16 s on 16 vCPUs (Intel Xeon).", "Its runs, timed or not, include those on the perfect crystal, and the semilocal search for the defect's structures."]}}